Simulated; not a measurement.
{"series": "Sb in Ge", "what_changes": "the dopant's concentration, and with it the shape of its ordered array", "about": "These values are gathered from the members' own records, and the series may have further members that aren't given here. A pair of members is compared in the methods that have both. The methods disagree on it if two put it in opposite orders, each by more than any stated margin, and it's otherwise too close to tell if one is within that margin. Signs are counted likewise. A percentage is null where the mean size is within the margin. Agreement between methods doesn't show that they're right.", "quantities": [{"quantity": "free electrons for each dopant, with holes negative", "methods_and_checks": ["Plane-wave PAW calculations in VASP 6.6.1 (our patched build) of ordered supercells with the undoped lattice, on r²SCAN's structures (with rVV10 in a layered host), with no spin–orbit coupling. Our own script unfolds their bands onto the host's."], "members": [{"member": "0.463% of the Ge sites (2.0×10²⁰ cm⁻³)", "note": "In r²SCAN and TASK the undoped host has a valley further into the gap than the edge that is followed.", "r²SCAN": 1.0, "TASK": 1.0, "LAK": 1.0}, {"member": "0.781% of the Ge sites (3.4×10²⁰ cm⁻³)", "note": "In HSE06, r²SCAN and TASK the undoped host has a valley further into the gap than the edge that is followed.", "HSE06": 1.0, "r²SCAN": 1.0, "TASK": 1.0, "LAK": 1.0}, {"member": "1.56% of the Ge sites (6.8×10²⁰ cm⁻³)", "note": "In HSE06, r²SCAN and TASK the undoped host has a valley further into the gap than the edge that is followed.", "HSE06": 1.0, "r²SCAN": 1.0, "TASK": 1.0, "LAK": 1.0}, {"member": "1.85% of the Ge sites (8.1×10²⁰ cm⁻³)", "note": "In HSE06, r²SCAN and TASK the undoped host has a valley further into the gap than the edge that is followed.", "HSE06": 1.0, "r²SCAN": 1.0, "TASK": 1.0, "LAK": 1.0}, {"member": "3.12% of the Ge sites (1.4×10²¹ cm⁻³)", "note": "In HSE06, r²SCAN and TASK the undoped host has a valley further into the gap than the edge that is followed.", "HSE06": 1.0, "r²SCAN": 1.0, "TASK": 1.0, "LAK": 1.0}], "agreement": {"margin": 0.15, "all methods": {"on_each_member's_sign": {"agree": 5, "disagree": 0}, "on_each_pair's_order": {"agree": 0, "disagree": 0, "too_close_to_tell": 10}}, "TASK against r²SCAN": {"on_each_member's_sign": {"agree": 5, "disagree": 0}, "on_each_pair's_order": {"agree": 0, "disagree": 0, "too_close_to_tell": 10}, "mean_difference": 0.0, "mean_absolute_difference_as_percent_of_the_mean_size": 0.0, "mean_absolute_difference_in_changes_between_members_as_percent_of_their_mean_size": null}, "LAK against r²SCAN": {"on_each_member's_sign": {"agree": 5, "disagree": 0}, "on_each_pair's_order": {"agree": 0, "disagree": 0, "too_close_to_tell": 10}, "mean_difference": 0.0, "mean_absolute_difference_as_percent_of_the_mean_size": 0.0, "mean_absolute_difference_in_changes_between_members_as_percent_of_their_mean_size": null}, "HSE06 against r²SCAN": {"on_each_member's_sign": {"agree": 4, "disagree": 0}, "on_each_pair's_order": {"agree": 0, "disagree": 0, "too_close_to_tell": 6}, "mean_difference": 0.0, "mean_absolute_difference_as_percent_of_the_mean_size": 0.0, "mean_absolute_difference_in_changes_between_members_as_percent_of_their_mean_size": null}}}, {"quantity": "the change in the gap between the host's band edges, at the undoped lattice, in eV", "methods_and_checks": ["Plane-wave PAW calculations in VASP 6.6.1 (our patched build) of ordered supercells with the undoped lattice, on r²SCAN's structures (with rVV10 in a layered host), with no spin–orbit coupling. Our own script unfolds their bands onto the host's. None of these functionals has the carriers' dynamical screening, which narrows a real doped crystal's gap, and only the hybrid has part of their exchange. The gap's narrowing by carriers missed our check: for Si in β-Ga₂O₃ and Zn in GaAs, HSE06 gave only about 12% of that inferred from measurements, and the meta-GGAs about 5%. It missed our check on the differences between one host's dopants. The array's shape matters. For 147 dopants in two shapes of cell, scaled to one concentration, r²SCAN's change of gap differed by a median of 0.012 eV (28% of it), and for one in ten by over 0.04 eV, or more than its own size. The edges are the host's own, at Γ and at L, and each is the mean of any states that the dopant splits, at one k-point of the cell. Its own states, a split-off one or another valley may lie further into the gap."], "members": [{"member": "0.463% of the Ge sites (2.0×10²⁰ cm⁻³)", "note": "In r²SCAN and TASK the undoped host has a valley further into the gap than the edge that is followed.", "r²SCAN": -0.003, "TASK": -0.006, "LAK": -0.007}, {"member": "0.781% of the Ge sites (3.4×10²⁰ cm⁻³)", "note": "In HSE06, r²SCAN and TASK the undoped host has a valley further into the gap than the edge that is followed.", "HSE06": -0.015, "r²SCAN": -0.003, "TASK": -0.007, "LAK": -0.008}, {"member": "1.56% of the Ge sites (6.8×10²⁰ cm⁻³)", "note": "In HSE06, r²SCAN and TASK the undoped host has a valley further into the gap than the edge that is followed.", "HSE06": -0.021, "r²SCAN": 0.0, "TASK": -0.008, "LAK": -0.008}, {"member": "1.85% of the Ge sites (8.1×10²⁰ cm⁻³)", "note": "In HSE06, r²SCAN and TASK the undoped host has a valley further into the gap than the edge that is followed.", "HSE06": -0.028, "r²SCAN": -0.001, "TASK": -0.009, "LAK": -0.009}, {"member": "3.12% of the Ge sites (1.4×10²¹ cm⁻³)", "note": "In HSE06, r²SCAN and TASK the undoped host has a valley further into the gap than the edge that is followed.", "HSE06": -0.002, "r²SCAN": 0.008, "TASK": -0.007, "LAK": -0.003}], "agreement": {"margin": 0.01, "all methods": {"on_each_member's_sign": {"agree": 0, "disagree": 0, "too_close_to_tell": 5}, "on_each_pair's_order": {"agree": 0, "disagree": 0, "too_close_to_tell": 10}}, "TASK against r²SCAN": {"on_each_member's_sign": {"agree": 0, "disagree": 0, "too_close_to_tell": 5}, "on_each_pair's_order": {"agree": 0, "disagree": 0, "too_close_to_tell": 10}, "mean_difference": -0.0076, "mean_absolute_difference_as_percent_of_the_mean_size": null, "mean_absolute_difference_in_changes_between_members_as_percent_of_their_mean_size": null}, "LAK against r²SCAN": {"on_each_member's_sign": {"agree": 0, "disagree": 0, "too_close_to_tell": 5}, "on_each_pair's_order": {"agree": 0, "disagree": 0, "too_close_to_tell": 10}, "mean_difference": -0.0072, "mean_absolute_difference_as_percent_of_the_mean_size": null, "mean_absolute_difference_in_changes_between_members_as_percent_of_their_mean_size": null}, "HSE06 against r²SCAN": {"on_each_member's_sign": {"agree": 0, "disagree": 0, "too_close_to_tell": 4}, "on_each_pair's_order": {"agree": 1, "disagree": 0, "too_close_to_tell": 5}, "mean_difference": -0.0175, "mean_absolute_difference_as_percent_of_the_mean_size": null, "mean_absolute_difference_in_changes_between_members_as_percent_of_their_mean_size": null}}}, {"quantity": "the Fermi level's depth into the conduction band, in eV", "methods_and_checks": ["Plane-wave PAW calculations in VASP 6.6.1 (our patched build) of ordered supercells with the undoped lattice, on r²SCAN's structures (with rVV10 in a layered host), with no spin–orbit coupling. Our own script unfolds their bands onto the host's. The rise of the absorption edge, or of the Fermi level over the valence edge, missed our check: for 10 donors in oxides and GaN, HSE06's was always above the measured one, by a median of 0.24 eV, or 82%, and the meta-GGAs' by 0.23 to 0.29 eV. It had the right order in 39 of the 41 pairs of one lab's samples that differ by over 0.05 eV. Between two shapes of cell, for 120 donors and acceptors in r²SCAN, the dopant's effect on the Fermi level differed by a median of 0.006 eV (2% of its depth), and for one in ten by over 0.04 eV (9%). Its effect on the mass differed by under 4% of the mass for nine in ten."], "members": [{"member": "0.463% of the Ge sites (2.0×10²⁰ cm⁻³)", "note": "In r²SCAN and TASK the undoped host has a valley further into the gap than the edge that is followed.", "r²SCAN": 0.21, "TASK": 0.199, "LAK": 0.193}, {"member": "0.781% of the Ge sites (3.4×10²⁰ cm⁻³)", "note": "In HSE06, r²SCAN and TASK the undoped host has a valley further into the gap than the edge that is followed.", "HSE06": 0.293, "r²SCAN": 0.29, "TASK": 0.274, "LAK": 0.27}, {"member": "1.56% of the Ge sites (6.8×10²⁰ cm⁻³)", "note": "In HSE06, r²SCAN and TASK the undoped host has a valley further into the gap than the edge that is followed.", "HSE06": 0.404, "r²SCAN": 0.407, "TASK": 0.417, "LAK": 0.371}, {"member": "1.85% of the Ge sites (8.1×10²⁰ cm⁻³)", "note": "In HSE06, r²SCAN and TASK the undoped host has a valley further into the gap than the edge that is followed.", "HSE06": 0.428, "r²SCAN": 0.424, "TASK": 0.443, "LAK": 0.39}, {"member": "3.12% of the Ge sites (1.4×10²¹ cm⁻³)", "note": "In HSE06, r²SCAN and TASK the undoped host has a valley further into the gap than the edge that is followed.", "HSE06": 0.484, "r²SCAN": 0.505, "TASK": 0.533, "LAK": 0.466}], "agreement": {"margin": 0.03, "all methods": {"on_each_member's_sign": {"agree": 5, "disagree": 0}, "on_each_pair's_order": {"agree": 9, "disagree": 0, "too_close_to_tell": 1}}, "TASK against r²SCAN": {"on_each_member's_sign": {"agree": 5, "disagree": 0}, "on_each_pair's_order": {"agree": 9, "disagree": 0, "too_close_to_tell": 1}, "mean_difference": 0.006, "mean_absolute_difference_as_percent_of_the_mean_size": 4.6, "mean_absolute_difference_in_changes_between_members_as_percent_of_their_mean_size": 16.3}, "LAK against r²SCAN": {"on_each_member's_sign": {"agree": 5, "disagree": 0}, "on_each_pair's_order": {"agree": 9, "disagree": 0, "too_close_to_tell": 1}, "mean_difference": -0.0292, "mean_absolute_difference_as_percent_of_the_mean_size": 8.0, "mean_absolute_difference_in_changes_between_members_as_percent_of_their_mean_size": 8.3}, "HSE06 against r²SCAN": {"on_each_member's_sign": {"agree": 4, "disagree": 0}, "on_each_pair's_order": {"agree": 5, "disagree": 0, "too_close_to_tell": 1}, "mean_difference": -0.00425, "mean_absolute_difference_as_percent_of_the_mean_size": 1.9, "mean_absolute_difference_in_changes_between_members_as_percent_of_their_mean_size": 12.2}}}, {"quantity": "the electrons' optical mass, in free electron masses", "methods_and_checks": ["Plane-wave PAW calculations in VASP 6.6.1 (our patched build) of ordered supercells with the undoped lattice, on r²SCAN's structures (with rVV10 in a layered host), with no spin–orbit coupling. Our own script unfolds their bands onto the host's. The masses missed our check against measured plasma energies: for 10 pairs of host and dopant, HSE06's median error was 32%, and the meta-GGAs' 19 to 34%. In HSE06, Mo in In₂O₃ got no mass, and counts as a miss. P in Ge was within 1%, Sn in In₂O₃ about 10% too light, C in GaAs 45% too heavy, and Nb in SrTiO₃ 65% too light. Two labs' masses for Al in ZnO themselves differ by a factor of 1.8. Between two shapes of cell, for 120 donors and acceptors in r²SCAN, the dopant's effect on the Fermi level differed by a median of 0.006 eV (2% of its depth), and for one in ten by over 0.04 eV (9%). Its effect on the mass differed by under 4% of the mass for nine in ten."], "members": [{"member": "0.463% of the Ge sites (2.0×10²⁰ cm⁻³)", "note": "In r²SCAN and TASK the undoped host has a valley further into the gap than the edge that is followed.", "r²SCAN": 0.134, "TASK": 0.139, "LAK": 0.151}, {"member": "0.781% of the Ge sites (3.4×10²⁰ cm⁻³)", "note": "In HSE06, r²SCAN and TASK the undoped host has a valley further into the gap than the edge that is followed.", "HSE06": 0.145, "r²SCAN": 0.145, "TASK": 0.149, "LAK": 0.158}, {"member": "1.56% of the Ge sites (6.8×10²⁰ cm⁻³)", "note": "In HSE06, r²SCAN and TASK the undoped host has a valley further into the gap than the edge that is followed.", "HSE06": 0.165, "r²SCAN": 0.166, "TASK": 0.165, "LAK": 0.178}, {"member": "1.85% of the Ge sites (8.1×10²⁰ cm⁻³)", "note": "In HSE06, r²SCAN and TASK the undoped host has a valley further into the gap than the edge that is followed.", "HSE06": 0.174, "r²SCAN": 0.175, "TASK": 0.17, "LAK": 0.187}, {"member": "3.12% of the Ge sites (1.4×10²¹ cm⁻³)", "note": "In HSE06, r²SCAN and TASK the undoped host has a valley further into the gap than the edge that is followed.", "HSE06": 0.2, "r²SCAN": 0.201, "TASK": 0.193, "LAK": 0.214}], "agreement": {"margin": 0.02, "all methods": {"on_each_member's_sign": {"agree": 5, "disagree": 0}, "on_each_pair's_order": {"agree": 7, "disagree": 0, "too_close_to_tell": 3}}, "TASK against r²SCAN": {"on_each_member's_sign": {"agree": 5, "disagree": 0}, "on_each_pair's_order": {"agree": 7, "disagree": 0, "too_close_to_tell": 3}, "mean_difference": -0.001, "mean_absolute_difference_as_percent_of_the_mean_size": 2.8, "mean_absolute_difference_in_changes_between_members_as_percent_of_their_mean_size": 21.3}, "LAK against r²SCAN": {"on_each_member's_sign": {"agree": 5, "disagree": 0}, "on_each_pair's_order": {"agree": 7, "disagree": 0, "too_close_to_tell": 3}, "mean_difference": 0.0134, "mean_absolute_difference_as_percent_of_the_mean_size": 8.2, "mean_absolute_difference_in_changes_between_members_as_percent_of_their_mean_size": 6.7}, "HSE06 against r²SCAN": {"on_each_member's_sign": {"agree": 4, "disagree": 0}, "on_each_pair's_order": {"agree": 4, "disagree": 0, "too_close_to_tell": 2}, "mean_difference": -0.00075, "mean_absolute_difference_as_percent_of_the_mean_size": 0.4, "mean_absolute_difference_in_changes_between_members_as_percent_of_their_mean_size": 1.7}}}, {"quantity": "the electrons' optical mass over that of the undoped host's rigid bands with as many, less one, in %", "methods_and_checks": ["Plane-wave PAW calculations in VASP 6.6.1 (our patched build) of ordered supercells with the undoped lattice, on r²SCAN's structures (with rVV10 in a layered host), with no spin–orbit coupling. Our own script unfolds their bands onto the host's. Between two shapes of cell, for 120 donors and acceptors in r²SCAN, the dopant's effect on the Fermi level differed by a median of 0.006 eV (2% of its depth), and for one in ten by over 0.04 eV (9%). Its effect on the mass differed by under 4% of the mass for nine in ten."], "members": [{"member": "0.463% of the Ge sites (2.0×10²⁰ cm⁻³)", "note": "In r²SCAN and TASK the undoped host has a valley further into the gap than the edge that is followed.", "r²SCAN": 0.0, "TASK": 0.0, "LAK": 0.0}, {"member": "0.781% of the Ge sites (3.4×10²⁰ cm⁻³)", "note": "In HSE06, r²SCAN and TASK the undoped host has a valley further into the gap than the edge that is followed.", "HSE06": 0.0, "r²SCAN": 0.0, "TASK": 0.0, "LAK": 1.0}, {"member": "1.56% of the Ge sites (6.8×10²⁰ cm⁻³)", "note": "In HSE06, r²SCAN and TASK the undoped host has a valley further into the gap than the edge that is followed.", "HSE06": -1.0, "r²SCAN": 0.0, "TASK": 0.0, "LAK": 0.0}, {"member": "1.85% of the Ge sites (8.1×10²⁰ cm⁻³)", "note": "In HSE06, r²SCAN and TASK the undoped host has a valley further into the gap than the edge that is followed.", "HSE06": 0.0, "r²SCAN": 0.0, "TASK": 0.0, "LAK": 0.0}, {"member": "3.12% of the Ge sites (1.4×10²¹ cm⁻³)", "note": "In HSE06, r²SCAN and TASK the undoped host has a valley further into the gap than the edge that is followed.", "HSE06": 0.0, "r²SCAN": 0.0, "TASK": 0.0, "LAK": 0.0}], "agreement": {"margin": 8.0, "all methods": {"on_each_member's_sign": {"agree": 0, "disagree": 0, "too_close_to_tell": 5}, "on_each_pair's_order": {"agree": 0, "disagree": 0, "too_close_to_tell": 10}}, "TASK against r²SCAN": {"on_each_member's_sign": {"agree": 0, "disagree": 0, "too_close_to_tell": 5}, "on_each_pair's_order": {"agree": 0, "disagree": 0, "too_close_to_tell": 10}, "mean_difference": 0.0, "mean_absolute_difference_as_percent_of_the_mean_size": null, "mean_absolute_difference_in_changes_between_members_as_percent_of_their_mean_size": null}, "LAK against r²SCAN": {"on_each_member's_sign": {"agree": 0, "disagree": 0, "too_close_to_tell": 5}, "on_each_pair's_order": {"agree": 0, "disagree": 0, "too_close_to_tell": 10}, "mean_difference": 0.2, "mean_absolute_difference_as_percent_of_the_mean_size": null, "mean_absolute_difference_in_changes_between_members_as_percent_of_their_mean_size": null}, "HSE06 against r²SCAN": {"on_each_member's_sign": {"agree": 0, "disagree": 0, "too_close_to_tell": 4}, "on_each_pair's_order": {"agree": 0, "disagree": 0, "too_close_to_tell": 6}, "mean_difference": -0.25, "mean_absolute_difference_as_percent_of_the_mean_size": null, "mean_absolute_difference_in_changes_between_members_as_percent_of_their_mean_size": null}}}, {"quantity": "the rise of the vertical absorption edge with electrons, at the undoped lattice, in eV", "methods_and_checks": ["Plane-wave PAW calculations in VASP 6.6.1 (our patched build) of ordered supercells with the undoped lattice, on r²SCAN's structures (with rVV10 in a layered host), with no spin–orbit coupling. Our own script unfolds their bands onto the host's. None of these functionals has the carriers' dynamical screening, which narrows a real doped crystal's gap, and only the hybrid has part of their exchange. The rise of the absorption edge, or of the Fermi level over the valence edge, missed our check: for 10 donors in oxides and GaN, HSE06's was always above the measured one, by a median of 0.24 eV, or 82%, and the meta-GGAs' by 0.23 to 0.29 eV. It had the right order in 39 of the 41 pairs of one lab's samples that differ by over 0.05 eV."], "members": [{"member": "0.463% of the Ge sites (2.0×10²⁰ cm⁻³)", "note": "In r²SCAN and TASK the undoped host has a valley further into the gap than the edge that is followed.", "r²SCAN": 0.274, "TASK": 0.279, "LAK": 0.158}, {"member": "0.781% of the Ge sites (3.4×10²⁰ cm⁻³)", "note": "In HSE06, r²SCAN and TASK the undoped host has a valley further into the gap than the edge that is followed.", "HSE06": 0.322, "r²SCAN": 0.357, "TASK": 0.356, "LAK": 0.237}, {"member": "1.56% of the Ge sites (6.8×10²⁰ cm⁻³)", "note": "In HSE06, r²SCAN and TASK the undoped host has a valley further into the gap than the edge that is followed.", "HSE06": 0.433, "r²SCAN": 0.483, "TASK": 0.507, "LAK": 0.344}, {"member": "1.85% of the Ge sites (8.1×10²⁰ cm⁻³)", "note": "In HSE06, r²SCAN and TASK the undoped host has a valley further into the gap than the edge that is followed.", "HSE06": 0.45, "r²SCAN": 0.5, "TASK": 0.535, "LAK": 0.362}, {"member": "3.12% of the Ge sites (1.4×10²¹ cm⁻³)", "note": "In HSE06, r²SCAN and TASK the undoped host has a valley further into the gap than the edge that is followed.", "HSE06": 0.538, "r²SCAN": 0.595, "TASK": 0.636, "LAK": 0.449}], "agreement": {"margin": 0.03, "all methods": {"on_each_member's_sign": {"agree": 5, "disagree": 0}, "on_each_pair's_order": {"agree": 9, "disagree": 0, "too_close_to_tell": 1}}, "TASK against r²SCAN": {"on_each_member's_sign": {"agree": 5, "disagree": 0}, "on_each_pair's_order": {"agree": 9, "disagree": 0, "too_close_to_tell": 1}, "mean_difference": 0.0208, "mean_absolute_difference_as_percent_of_the_mean_size": 4.8, "mean_absolute_difference_in_changes_between_members_as_percent_of_their_mean_size": 14.5}, "LAK against r²SCAN": {"on_each_member's_sign": {"agree": 5, "disagree": 0}, "on_each_pair's_order": {"agree": 9, "disagree": 0, "too_close_to_tell": 1}, "mean_difference": -0.132, "mean_absolute_difference_as_percent_of_the_mean_size": 29.8, "mean_absolute_difference_in_changes_between_members_as_percent_of_their_mean_size": 10.1}, "HSE06 against r²SCAN": {"on_each_member's_sign": {"agree": 4, "disagree": 0}, "on_each_pair's_order": {"agree": 5, "disagree": 0, "too_close_to_tell": 1}, "mean_difference": -0.048, "mean_absolute_difference_as_percent_of_the_mean_size": 9.9, "mean_absolute_difference_in_changes_between_members_as_percent_of_their_mean_size": 9.0}}}, {"quantity": "the change in the gap once the lattice is free, in eV", "methods_and_checks": ["Plane-wave PAW calculations in VASP 6.6.1 (our patched build) of ordered supercells with the undoped lattice, on r²SCAN's structures (with rVV10 in a layered host), with no spin–orbit coupling. Our own script unfolds their bands onto the host's. None of these functionals has the carriers' dynamical screening, which narrows a real doped crystal's gap, and only the hybrid has part of their exchange. The gap's narrowing by carriers missed our check: for Si in β-Ga₂O₃ and Zn in GaAs, HSE06 gave only about 12% of that inferred from measurements, and the meta-GGAs about 5%. It missed our check on the differences between one host's dopants. The array's shape matters. For 147 dopants in two shapes of cell, scaled to one concentration, r²SCAN's change of gap differed by a median of 0.012 eV (28% of it), and for one in ten by over 0.04 eV, or more than its own size. The edges are the host's own, at Γ and at L, and each is the mean of any states that the dopant splits, at one k-point of the cell. Its own states, a split-off one or another valley may lie further into the gap. To that is added the undoped host's change of gap, in r²SCAN, under the strain that would free the doped cell."], "members": [{"member": "0.781% of the Ge sites (3.4×10²⁰ cm⁻³)", "note": "In HSE06, r²SCAN and TASK the undoped host has a valley further into the gap than the edge that is followed.", "HSE06": -0.037, "r²SCAN": -0.026, "TASK": -0.03, "LAK": -0.031}, {"member": "1.56% of the Ge sites (6.8×10²⁰ cm⁻³)", "note": "In HSE06, r²SCAN and TASK the undoped host has a valley further into the gap than the edge that is followed.", "HSE06": -0.064, "r²SCAN": -0.043, "TASK": -0.051, "LAK": -0.051}, {"member": "1.85% of the Ge sites (8.1×10²⁰ cm⁻³)", "note": "In HSE06, r²SCAN and TASK the undoped host has a valley further into the gap than the edge that is followed.", "HSE06": -0.077, "r²SCAN": -0.05, "TASK": -0.058, "LAK": -0.058}, {"member": "3.12% of the Ge sites (1.4×10²¹ cm⁻³)", "note": "In HSE06, r²SCAN and TASK the undoped host has a valley further into the gap than the edge that is followed.", "HSE06": -0.077, "r²SCAN": -0.067, "TASK": -0.082, "LAK": -0.078}], "agreement": {"margin": 0.01, "all methods": {"on_each_member's_sign": {"agree": 4, "disagree": 0}, "on_each_pair's_order": {"agree": 4, "disagree": 0, "too_close_to_tell": 2}}, "r²SCAN against HSE06": {"on_each_member's_sign": {"agree": 4, "disagree": 0}, "on_each_pair's_order": {"agree": 4, "disagree": 0, "too_close_to_tell": 2}, "mean_difference": 0.0172, "mean_absolute_difference_as_percent_of_the_mean_size": 27.1, "mean_absolute_difference_in_changes_between_members_as_percent_of_their_mean_size": 45.9}, "TASK against HSE06": {"on_each_member's_sign": {"agree": 4, "disagree": 0}, "on_each_pair's_order": {"agree": 4, "disagree": 0, "too_close_to_tell": 2}, "mean_difference": 0.0085, "mean_absolute_difference_as_percent_of_the_mean_size": 17.3, "mean_absolute_difference_in_changes_between_members_as_percent_of_their_mean_size": 58.6}, "LAK against HSE06": {"on_each_member's_sign": {"agree": 4, "disagree": 0}, "on_each_pair's_order": {"agree": 4, "disagree": 0, "too_close_to_tell": 2}, "mean_difference": 0.00925, "mean_absolute_difference_as_percent_of_the_mean_size": 15.3, "mean_absolute_difference_in_changes_between_members_as_percent_of_their_mean_size": 50.4}}}, {"quantity": "the lattice's mean linear strain over the dopants' density, in Å³", "methods_and_checks": ["r²SCAN in VASP 6.6.1 (our patched build): the stress of an ordered supercell, relaxed at the undoped lattice, over the host's stiffness. Against measured lattices, for 17 dopants in Si, Ge, diamond, GaAs, GaSb and two oxides, the median error in the strain over the dopants' density was 0.25 Å³, or 9%, with every sign right, which passed our check. In those oxides, Nb's in SrTiO₃ was 1% too large, and Sn's in In₂O₃ 37% too small. It has no layered host. "], "members": [{"member": "0.781% of the Ge sites (3.4×10²⁰ cm⁻³)", "note": "In HSE06, r²SCAN and TASK the undoped host has a valley further into the gap than the edge that is followed.", "r²SCAN": 6.49}, {"member": "1.56% of the Ge sites (6.8×10²⁰ cm⁻³)", "note": "In HSE06, r²SCAN and TASK the undoped host has a valley further into the gap than the edge that is followed.", "r²SCAN": 6.21}, {"member": "1.85% of the Ge sites (8.1×10²⁰ cm⁻³)", "note": "In HSE06, r²SCAN and TASK the undoped host has a valley further into the gap than the edge that is followed.", "r²SCAN": 5.94}, {"member": "3.12% of the Ge sites (1.4×10²¹ cm⁻³)", "note": "In HSE06, r²SCAN and TASK the undoped host has a valley further into the gap than the edge that is followed.", "r²SCAN": 5.4}]}]}